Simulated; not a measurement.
{"formula": "CH6Br3HgP", "space_group": "P1", "property": "electric field gradients and quadrupole couplings", "method": {"name": "r²SCAN+rVV10", "program": "dft", "known_error": "These runs use's own PAW data, which differ from the ground state's."}, "notes": ["The gradients are for atoms at rest. Vzz is the tensor's principal value of largest size. A coupling is the size of eQVzz/h, for the isotope's tabulated quadrupole moment Q (Stone, IAEA, INDC(NDS)-0833, 2021). A site's number counts its element's sites in the structure's order.", "Spin–orbit coupling is left out, which can move the gradients at and beside Hg. In our tests it moved some heavy elements' by next to nothing, and Bi's in Bi₂Se₃ by over half.", "Our tests had no ²H. Where water or a CH₃, NH₃ or NH₄ group turns, a measured coupling is an average, and can be far smaller.", "The remaining notes are on the crystal's structure and ground state.", "The gap in r²SCAN+rVV10 is typically 20 to 30% too narrow, by our tests."], "caution": "Some of these results are doubtful; see the notes after them.", "values": {"sites": {"Hg1": {"Vzz_1e21_V_per_m2": 27.6, "asymmetry": 0.71, "Vzz_axis": "at 90° to its shortest bond (to Br)", "isotope": "201Hg", "quadrupole_coupling_size_MHz": 258, "highest_NQR_line_MHz": 139}, "Hg2": {"Vzz_1e21_V_per_m2": -29.3, "asymmetry": 0.87, "Vzz_axis": "at 14° to its shortest bond (to Br)", "isotope": "201Hg", "quadrupole_coupling_size_MHz": 275, "highest_NQR_line_MHz": 154}, "Hg3": {"Vzz_1e21_V_per_m2": 28.9, "asymmetry": 0.87, "Vzz_axis": "at 89° to its shortest bond (to Br)", "isotope": "201Hg", "quadrupole_coupling_size_MHz": 271, "highest_NQR_line_MHz": 151}, "Hg4": {"Vzz_1e21_V_per_m2": 29.2, "asymmetry": 0.82, "Vzz_axis": "at 87° to its shortest bond (to Br)", "isotope": "201Hg", "quadrupole_coupling_size_MHz": 273, "highest_NQR_line_MHz": 151}, "C1": {"Vzz_1e21_V_per_m2": 1.78, "asymmetry": 0.3}, "C2": {"Vzz_1e21_V_per_m2": 1.73, "asymmetry": 0.2}, "C3": {"Vzz_1e21_V_per_m2": 1.82, "asymmetry": 0.23}, "C4": {"Vzz_1e21_V_per_m2": 1.79, "asymmetry": 0.17}, "P1": {"Vzz_1e21_V_per_m2": 0.62, "asymmetry": 0.92}, "P2": {"Vzz_1e21_V_per_m2": 0.143, "asymmetry": 0.55}, "P3": {"Vzz_1e21_V_per_m2": 0.79, "asymmetry": 0.87}, "P4": {"Vzz_1e21_V_per_m2": 0.88, "asymmetry": 0.52}, "H1": {"Vzz_1e21_V_per_m2": 1.59, "asymmetry": 0.01, "isotope": "2H", "quadrupole_coupling_size_MHz": 0.11, "highest_NQR_line_MHz": 0.083}, "H2": {"Vzz_1e21_V_per_m2": 2.6, "asymmetry": 0.03, "isotope": "2H", "quadrupole_coupling_size_MHz": 0.179, "highest_NQR_line_MHz": 0.136}, "H3": {"Vzz_1e21_V_per_m2": 2.69, "asymmetry": 0.03, "isotope": "2H", "quadrupole_coupling_size_MHz": 0.186, "highest_NQR_line_MHz": 0.141}, "H4": {"Vzz_1e21_V_per_m2": 1.6, "asymmetry": 0.02, "isotope": "2H", "quadrupole_coupling_size_MHz": 0.11, "highest_NQR_line_MHz": 0.083}, "H5": {"Vzz_1e21_V_per_m2": 1.59, "asymmetry": 0.01, "isotope": "2H", "quadrupole_coupling_size_MHz": 0.11, "highest_NQR_line_MHz": 0.083}, "H6": {"Vzz_1e21_V_per_m2": 2.65, "asymmetry": 0.02, "isotope": "2H", "quadrupole_coupling_size_MHz": 0.183, "highest_NQR_line_MHz": 0.139}, "H7": {"Vzz_1e21_V_per_m2": 2.62, "asymmetry": 0.02, "isotope": "2H", "quadrupole_coupling_size_MHz": 0.181, "highest_NQR_line_MHz": 0.137}, "H8": {"Vzz_1e21_V_per_m2": 1.53, "asymmetry": 0.03, "isotope": "2H", "quadrupole_coupling_size_MHz": 0.106, "highest_NQR_line_MHz": 0.08}, "H9": {"Vzz_1e21_V_per_m2": 1.63, "asymmetry": 0.03, "isotope": "2H", "quadrupole_coupling_size_MHz": 0.113, "highest_NQR_line_MHz": 0.085}, "H10": {"Vzz_1e21_V_per_m2": 2.7, "asymmetry": 0.01, "isotope": "2H", "quadrupole_coupling_size_MHz": 0.187, "highest_NQR_line_MHz": 0.141}, "H11": {"Vzz_1e21_V_per_m2": 1.61, "asymmetry": 0.01, "isotope": "2H", "quadrupole_coupling_size_MHz": 0.112, "highest_NQR_line_MHz": 0.084}, "H12": {"Vzz_1e21_V_per_m2": 1.72, "asymmetry": 0.02, "isotope": "2H", "quadrupole_coupling_size_MHz": 0.119, "highest_NQR_line_MHz": 0.09}, "H13": {"Vzz_1e21_V_per_m2": 2.56, "asymmetry": 0.02, "isotope": "2H", "quadrupole_coupling_size_MHz": 0.177, "highest_NQR_line_MHz": 0.133}, "H14": {"Vzz_1e21_V_per_m2": 2.71, "asymmetry": 0.03, "isotope": "2H", "quadrupole_coupling_size_MHz": 0.187, "highest_NQR_line_MHz": 0.142}, "H15": {"Vzz_1e21_V_per_m2": 1.59, "asymmetry": 0.02, "isotope": "2H", "quadrupole_coupling_size_MHz": 0.11, "highest_NQR_line_MHz": 0.083}, "H16": {"Vzz_1e21_V_per_m2": 1.49, "asymmetry": 0.02, "isotope": "2H", "quadrupole_coupling_size_MHz": 0.103, "highest_NQR_line_MHz": 0.078}, "H17": {"Vzz_1e21_V_per_m2": 2.68, "asymmetry": 0.02, "isotope": "2H", "quadrupole_coupling_size_MHz": 0.185, "highest_NQR_line_MHz": 0.14}, "H18": {"Vzz_1e21_V_per_m2": 2.58, "asymmetry": 0.03, "isotope": "2H", "quadrupole_coupling_size_MHz": 0.178, "highest_NQR_line_MHz": 0.135}, "H19": {"Vzz_1e21_V_per_m2": 1.57, "asymmetry": 0.02, "isotope": "2H", "quadrupole_coupling_size_MHz": 0.109, "highest_NQR_line_MHz": 0.082}, "H20": {"Vzz_1e21_V_per_m2": 2.61, "asymmetry": 0.02, "isotope": "2H", "quadrupole_coupling_size_MHz": 0.18, "highest_NQR_line_MHz": 0.136}, "H21": {"Vzz_1e21_V_per_m2": 1.51, "asymmetry": 0.02, "isotope": "2H", "quadrupole_coupling_size_MHz": 0.104, "highest_NQR_line_MHz": 0.079}, "H22": {"Vzz_1e21_V_per_m2": 2.61, "asymmetry": 0.03, "isotope": "2H", "quadrupole_coupling_size_MHz": 0.18, "highest_NQR_line_MHz": 0.137}, "H23": {"Vzz_1e21_V_per_m2": 1.57, "asymmetry": 0.01, "isotope": "2H", "quadrupole_coupling_size_MHz": 0.108, "highest_NQR_line_MHz": 0.081}, "H24": {"Vzz_1e21_V_per_m2": 2.63, "asymmetry": 0.02, "isotope": "2H", "quadrupole_coupling_size_MHz": 0.182, "highest_NQR_line_MHz": 0.137}, "Br1": {"Vzz_1e21_V_per_m2": 36.7, "asymmetry": 0.13, "isotope": "79Br", "quadrupole_coupling_size_MHz": 274, "highest_NQR_line_MHz": 137}, "Br2": {"Vzz_1e21_V_per_m2": 40.2, "asymmetry": 0.16, "isotope": "79Br", "quadrupole_coupling_size_MHz": 300, "highest_NQR_line_MHz": 151}, "Br3": {"Vzz_1e21_V_per_m2": 32.2, "asymmetry": 0.29, "isotope": "79Br", "quadrupole_coupling_size_MHz": 240, "highest_NQR_line_MHz": 122}, "Br4": {"Vzz_1e21_V_per_m2": 18.5, "asymmetry": 0.79, "isotope": "79Br", "quadrupole_coupling_size_MHz": 138, "highest_NQR_line_MHz": 75.8}, "Br5": {"Vzz_1e21_V_per_m2": 40.0, "asymmetry": 0.09, "isotope": "79Br", "quadrupole_coupling_size_MHz": 299, "highest_NQR_line_MHz": 150}, "Br6": {"Vzz_1e21_V_per_m2": 23.0, "asymmetry": 0.47, "isotope": "79Br", "quadrupole_coupling_size_MHz": 171, "highest_NQR_line_MHz": 88.8}, "Br7": {"Vzz_1e21_V_per_m2": 34.3, "asymmetry": 0.13, "isotope": "79Br", "quadrupole_coupling_size_MHz": 256, "highest_NQR_line_MHz": 128}, "Br8": {"Vzz_1e21_V_per_m2": 40.0, "asymmetry": 0.15, "isotope": "79Br", "quadrupole_coupling_size_MHz": 299, "highest_NQR_line_MHz": 150}, "Br9": {"Vzz_1e21_V_per_m2": 31.4, "asymmetry": 0.25, "isotope": "79Br", "quadrupole_coupling_size_MHz": 234, "highest_NQR_line_MHz": 118}, "Br10": {"Vzz_1e21_V_per_m2": 20.7, "asymmetry": 0.74, "isotope": "79Br", "quadrupole_coupling_size_MHz": 155, "highest_NQR_line_MHz": 84.0}, "Br11": {"Vzz_1e21_V_per_m2": 38.4, "asymmetry": 0.13, "isotope": "79Br", "quadrupole_coupling_size_MHz": 286, "highest_NQR_line_MHz": 144}, "Br12": {"Vzz_1e21_V_per_m2": 23.8, "asymmetry": 0.48, "isotope": "79Br", "quadrupole_coupling_size_MHz": 178, "highest_NQR_line_MHz": 92.1}}}, "structure": {"cell": {"a": 7.091, "b": 8.102, "c": 15.152, "alpha": 90.44, "beta": 75.6, "gamma": 85.02}, "sites": [["Hg", "1a", 0, 0, 0], ["Hg", "1a", 0.3702, 0.3431, 0.5638], ["Hg", "1a", 0.4866, 0.8431, 0.0631], ["Hg", "1a", 0.8708, 0.5127, 0.5081], ["C", "1a", 0.4086, 0.9171, 0.4338], ["C", "1a", 0.5188, 0.4051, 0.9262], ["C", "1a", 0.8836, 0.0191, 0.7587], ["C", "1a", 0.9776, 0.4942, 0.253], ["P", "1a", 0.4958, 0.985, 0.3205], ["P", "1a", 0.4684, 0.4856, 0.8242], ["P", "1a", 0.9113, 0.935, 0.6467], ["P", "1a", 1.0133, 0.4235, 0.138], ["H", "1a", 0.1969, 0.3337, 0.1082], ["H", "1a", 0.3732, 0.7889, 0.4314], ["H", "1a", 0.2765, 0.9966, 0.4656], ["H", "1a", 0.3465, -0.0121, 0.2748], ["H", "1a", 0.2798, 0.5661, 0.8394], ["H", "1a", 0.4385, 0.2968, 0.9452], ["H", "1a", 0.5198, 0.9263, 0.4714], ["H", "1a", 0.4842, 0.355, 0.7607], ["H", "1a", 0.6544, 0.8806, 0.2704], ["H", "1a", 0.4776, 0.4991, 0.9811], ["H", "1a", 0.5549, 0.1449, 0.3213], ["H", "1a", 0.6029, 0.5968, 0.7865], ["H", "1a", 0.6756, 0.3695, 0.9134], ["H", "1a", 0.7404, 0.0884, 0.7806], ["H", "1a", 0.7645, 0.8313, 0.6444], ["H", "1a", 0.9026, 0.0601, 0.5837], ["H", "1a", 0.8282, 0.5508, 0.2776], ["H", "1a", 0.8931, 0.9176, 0.8049], ["H", "1a", 0.8711, 0.3186, 0.13], ["H", "1a", 0.9991, 0.1001, 0.7575], ["H", "1a", 1.0035, 0.5555, 0.0792], ["H", "1a", 1.0005, 0.3884, 0.2945], ["H", "1a", 1.0915, 0.8392, 0.6182], ["H", "1a", 1.081, 0.5847, 0.2563], ["Br", "1a", 0.3268, 0.4191, 0.4061], ["Br", "1a", 0.4117, 0.103, 0.666], ["Br", "1a", 0.423, 0.8957, 0.9046], ["Br", "1a", 0.4657, 0.6381, 0.6194], ["Br", "1a", 0.5048, 0.6084, 0.1719], ["Br", "1a", 0.5821, 0.139, 0.109], ["Br", "1a", 0.8186, 0.225, 0.449], ["Br", "1a", 0.9229, 0.7918, 0.4346], ["Br", "1a", 0.9109, 0.7195, 0.9455], ["Br", "1a", 0.96, 0.4472, 0.6678], ["Br", "1a", 1.0423, 0.2796, 0.9242], ["Br", "1a", 1.0624, 0.95, 0.165]], "relaxed_in": "r²SCAN+rVV10", "starting_structure": "a calculated one from the Alexandria database"}, "ground_state": {"method": "r²SCAN+rVV10", "program": "dft", "energy_above_hull_meV_per_atom": 4, "magnetic_order": "none"}, "notes_on_the_results": {"notes": ["We haven't compared a gradient at Hg1, Hg2, Hg3 and Hg4 with measurement, so the known error doesn't cover it.", "Where the asymmetry is near 1, Vzz's sign and axis say little.", "The remaining notes are on the crystal's structure and ground state.", "The crystal's relaxation moved far from the starting structure."]}, "run_times": {"this_property": ["r²SCAN+rVV10 single point with electric field gradients (48 atoms, 60 k-points): 6.6 min on 4 vCPUs (Intel Xeon)."]}}